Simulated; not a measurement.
{"fragment": "SiI", "formula": "SiI", "face": "ScSi(010)", "about": "Part of a network of reactions for the thermal atomic layer deposition of ScSi on itself. The slab was cut from the crystal at rev-vdW-DF2's lattice (a = 3.975, b = 9.870, c = 3.658 Å), and is 7.6 Å thick, with its lowest 50% of atoms held and Sc and Si outermost. In rev-vdW-DF2 it had the lowest surface energy of 26 endings of 9 low-index faces that aren't polar, each in its smallest cell, at chemical potentials midway between those of the film's equilibria with its two neighbouring solids. In rev-vdW-DF2's tests of this slab with Cl, CO and an adatom, a finer k-mesh than the energies' moved an energy of adsorption by up to 0.01 eV (0.6%), a wider cell (where the site was the same) by 0.007 eV (0.3%), and more held layers by 0.02 eV (1.1%), where the percentages are of those energies' mean size. Its low work function can bring the program's warning of density in the vacuum, but 7.5 Å more vacuum moved the energies of HN(CH₃)₂, CH₃ and Br by at most 0.001 eV (0.1% of their binding).", "method": "Plane-wave PAW DFT. rev-vdW-DF2 made the structures and vibrations, from starts that learned potentials proposed, and r²SCAN+rVV10, optB88-vdW and RPBE are single points on those structures. optB88-vdW is close kin to rev-vdW-DF2, so their agreement shows little, and RPBE has no dispersion, so it binds large fragments too weakly. A star marks what is adsorbed. Each fragment is alone in its cell on a clean face, where a film that grows is crowded and rough. Energies are electronic, with no zero-point energy unless they say so. The slab is Sc32Si32, with its lowest 32 atoms held, in a cell of 1.16 nm² by 22.5 Å, with a dipole correction. Its k-mesh is 2×2 shifted for structures and 3×3 for energies, which are extrapolated from a Gaussian smearing of 0.2 eV. Each energy had a search for lower electronic states. rev-vdW-DF2's also tested for a magnet, and the other methods have spin only where it found one. Free molecules and solids were relaxed in rev-vdW-DF2 too, in cells and meshes of their own, and each method has one cutoff for them and the slab. Atoms count as bonded within 1.22 times the sum of their covalent radii plus 0.1 Å, and hollows of different stacking aren't told apart. Wavenumbers are with the slab held still, so by the reduced mass the stretch of a bond to one of its atoms is too low, by up to about half where that atom is much the lighter.", "search": "The learned potential PET-MAD relaxed 40 starts, which were made by docking it at random sites. Another learned potential relaxed 48 more starts. DFT relaxed 3 of the proposed structures.", "known_errors": ["Against 9 binding energies of H, O and small molecules on Ru, Rh and Ir, derived from measurements, the mean absolute error was 0.33 eV (29% of the mean size) in rev-vdW-DF2, 0.49 (43%) in r²SCAN+rVV10, 0.33 (29%) in optB88-vdW and 0.29 (25%) in RPBE. In rev-vdW-DF2, all of them were too strong. RPBE's error is mostly that of NH₃ and two alkanes, which it binds too weakly or not at all. In rev-vdW-DF2, 7 differences between them of over 0.2 eV (0.61 on average) were 25% off, and 100% had the right sign. So rev-vdW-DF2 missed our pass mark (0.2 eV and 25%, with differences under 50% off and 85% right in sign). Trends between faces are barely tested. No measured case had a halogen, a precursor or a large ligand, or was on Mo or a compound.", "A random 75 early fragments were searched again, about three times as hard and from another seed. In rev-vdW-DF2 that found a state over 0.1 eV lower (3% of a mean formation energy) in 6 of them, by at most 0.8 eV. The larger ones among them had had about 50 to 65 starts on PET-MAD, where later ones have 112."], "first_starts_that_became_something_else_on_PET-MAD": {"I* + Si*": 40}, "formation_energy_eV": {"reaction": "SiH4(g) + HI(g) → SiI* + 2.5 H2(g)", "rev-vdW-DF2": -2.35, "r²SCAN+rVV10": -2.35, "optB88-vdW": -2.36, "RPBE": -1.72, "range": "0.64 eV, 29% of their mean size (0.01 eV without RPBE)", "signs": "agree"}, "in_rev-vdW-DF2": {"bonded": "Si to 2 Sc and 1 Si; I to 2 Sc", "bonds_to_the_slab_Å": {"Si1–Si(s)": [2.32], "Si1–Sc(s)": [2.73, 2.73], "I2–Sc(s)": [3.06, 3.06]}, "own_bonds_Å": {"Si1–I2": 2.92}, "bader_charge_e": -1.08, "bader_charges_e": {"Si1": -0.49, "I2": -0.59}, "work_function_eV": {"clean": 2.93, "with_it": 3.62}, "d_band_centre_of_the_bonded_atoms_when_clean_eV": 1.38, "largest_move_of_a_slab_atom_Å": 0.24, "wavenumbers_cm-1": "42 43 88 177 193 295", "structure_Å": "Si1 0.00 0.00 1.58; I2 -2.00 1.84 2.63; Si(s) -0.45 0.41 -0.66; Sc(s) 2.23 0.43 0.08; Sc(s) -0.24 -2.26 0.08; Sc(s) -3.06 0.42 0.14; Sc(s) -0.68 3.01 0.14"}, "doubts": ["Some of these results are doubtful; see the notes after them."], "notes_on_the_results": {"doubts": ["In DFT 1 of its 3 starts didn't stay whole, and the lowest of those became I* + Si*, so this minimum may be a high and short-lived one, whose energy is no guide to how strongly the face binds it."]}, "run_times": ["a search for a fragment's poses with the learned potential PET-MAD (66 atoms): 104 s on 16 vCPUs (AMD EPYC).", "relaxations with a learned potential, and not DFT (66 atoms): 4 s on one shared H100.", "rev-vdW-DF2 relaxation of a slab, 4 runs (64 to 66 atoms): 46 to 66 s each on 16 vCPUs (AMD EPYC, Intel Xeon).", "rev-vdW-DF2 single point on a slab, with a search for lower electronic states, 3 runs (64 to 66 atoms): 38 to 251 s each on 16 vCPUs (AMD EPYC, Intel Xeon).", "r²SCAN+rVV10 single point on a slab, with a search for lower electronic states, 2 runs (64 to 66 atoms): 194 to 267 s each on 16 vCPUs (Intel Xeon).", "optB88-vdW single point on a slab, with a search for lower electronic states, 2 runs (64 to 66 atoms): 47 to 116 s each on 16 vCPUs (AMD EPYC, Intel Xeon).", "RPBE single point on a slab, with a search for lower electronic states, 2 runs (64 to 66 atoms): 60 to 90 s each on 16 vCPUs (Intel Xeon).", "rev-vdW-DF2 force constants of an adsorbate by finite differences in the DFT code (66 atoms): 208 s on 16 vCPUs (AMD EPYC)."]}